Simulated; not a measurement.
{"material": "amorphous SiO₂/largely crystalline HfO₂ with an oxide layer of 50% Be and 50% Nb, at 10.9×10¹⁴ cations/cm²", "family": "thinner and thicker dipole layers between amorphous silica and largely crystalline hafnia", "design": {"dopant": "Nb", "codopant": "Be", "share": 50, "cations": 12}, "added_cations_1e14_per_cm2": {"Be": 5.44, "Nb": 5.44}, "method": "Learned potentials made this structure. NEP89 quenched the two films, and PET-MAD relaxed them, and then, with every mass set to 25 u, melted the middle of the stack at 5000 K, held it at 3200 K for 4.5 ps, cooled it to 1400 K in 9 ps and then to 100 K, and relaxed it. r²SCAN at 500 eV (PAW, Γ point, dipole correction) then relaxed it for up to 12 steps, towards 0.12 eV/Å. Atoms tagged 0 stayed where the potentials put them, and those tagged 2 moved as one body. The undoped stacks' and crystalline oxides' values were calculated beforehand in the DFT code, with the same PAW files. A threshold shift is the vacuum step of a blank, which is the same stack with a layer of HfO₂, less this stack's. The blank's layer has as many cations as this one. What HSE06 adds to the blank is taken from a blank with eight. No cell was tested for whether bonds still join the silica to the hafnia.", "check_against_measurements": "At this dose the method failed its check. With La, Al and Y, mean shifts from the blank were 0.37 V off, where predicting no shift gives 0.29, though the three came out in the measured order. From the stack with no layer, which wasn't the check's zero, they were 0.20 V off. The measured values were interpolated or scaled from other doses, and the other elements and quantities are unchecked at this one. No measured shift was compared for Be. No measured shift was compared for Nb.", "limits": "There is no silicon channel, gate metal or fixed charge, and the layer was put at the interface by hand. The potentials have no explicit long-range electrostatics. PET-MAD's energies favour large dipoles more than r²SCAN's do, so it probably exaggerates differences between layers. The slab's free faces can set its gap. The melt's height is fixed by an assumed volume for each oxide, which the added thickness mostly repeats.", "note": "This is one small glass. Its step scatters from glass to glass by 0.6 to 1.2 V, depending on the layer, so only the mean of many is a prediction. A state's shares are as the DFT code divides it among the atoms, and another division would give other shares.", "zero_of_the_shifts": "The blank only adds HfO₂ to HfO₂, which should shift nothing, yet its vacuum step lies 0.41 ± 0.05 V from that of the stack with no layer, for an unknown cause. So the zero of these shifts is unsure by about that much, and those from the blank were mostly more negative than the measured ones. This layer's mean shift is negative from the blank and positive from the stack with no layer, so the calculation doesn't show which way it moves a threshold.", "threshold_shift_of_all_cells_V": {"mean": -0.128, "standard_error": 0.07, "cells": 126, "mean_from_the_stack_with_no_layer": 0.292}, "r2SCAN": {"vacuum_step_hafnia_less_silica_eV": -2.083, "slab_gap_eV": 2.667, "highest_filled_state_shares": {"O": 0.95, "Si": 0.03, "Hf": 0.0, "Nb": 0.0, "Be": 0.02}, "lowest_empty_state_shares": {"O": 0.32, "Si": 0.0, "Hf": 0.04, "Nb": 0.63, "Be": 0.01}, "threshold_shift_V": -0.464, "largest_force_left_eV_per_angstrom": 0.082, "dopants": {"Be": {"effective_coordination_number": 3.22, "oxygen_bond_angstrom": 1.591, "share_of_its_oxygens_on_Si": 0.33, "share_of_its_oxygens_on_Hf": 0.4}, "Nb": {"effective_coordination_number": 4.55, "oxygen_bond_angstrom": 1.911, "share_of_its_oxygens_on_Si": 0.19, "share_of_its_oxygens_on_Hf": 0.58}}, "Si_O_Si_bridges": 43, "oxygens_on_one_Si": 10, "O_O_bonds": 0}, "structure_from_the_learned_potentials": {"cell_angstrom": [10.5, 10.5, 30.0], "elements": "O O Si O O O O Si Si O O Si O O O Si O O Si Si Si O O Si O O O Si O O Si Si O O O O O Si Si O O O Si Si O O Si O O Si O O O O O O O O O Si O Si Si O O O O Si Si O O Si Hf O O O Hf Hf O O O Hf O Hf O Hf Hf O O Hf Hf O O O O Hf O O O O Hf Hf O Hf Hf O O O O O O O O O Hf Hf Hf Hf O O O O O Hf O O Hf O O O O Hf O O O Hf Hf O O O Hf O O O O O Nb Be Nb O O Nb O O O O Be O O O Nb O O O O O O Nb Be Be Be Nb O O O O Be", "tags": "100010111010110001101101111100110011101101010001000101011110010100001000112212121111212222222122211212122112112211121222122111111112122211221221111111111111111111111111111111111", "positions_angstrom": [[9.498, 3.414, 10.749], [0.514, 7.755, 8.111], [7.578, 5.099, 6.15], [5.448, 2.96, 7.504], [0.141, 9.351, 10.023], [6.96, 9.418, 5.932], [3.267, 3.808, 13.152], [8.046, 2.824, 11.268], [2.661, 0.538, 9.55], [1.35, 4.02, 5.565], [1.552, 4.173, 10.892], [0.034, 3.964, 6.55], [1.238, 1.286, 9.661], [4.175, 2.256, 15.382], [3.249, 5.728, 5.796], [6.077, 6.374, 8.403], [7.47, 6.648, 5.576], [1.695, 7.926, 11.486], [10.4, 0.44, 9.998], [3.808, 7.034, 6.56], [6.635, 5.633, 11.426], [10.242, 6.633, 10.11], [5.039, 7.69, 5.731], [0.167, 0.107, 15.337], [4.207, 8.533, 11.997], [7.746, 9.481, 10.7], [7.366, 1.664, 10.388], [2.807, 4.973, 10.258], [6.71, 7.757, 7.836], [0.316, 5.029, 7.741], [6.916, 0.146, 9.932], [0.184, 4.011, 11.754], [4.504, 6.445, 7.934], [2.979, 3.756, 7.637], [7.782, 6.683, 11.84], [9.843, 0.784, 11.423], [10.168, 5.317, 12.503], [4.164, 3.02, 8.461], [0.198, 8.031, 10.916], [6.254, 5.555, 17.607], [4.05, 3.232, 5.313], [2.118, 5.978, 9.183], [5.555, 2.891, 5.898], [9.876, 1.586, 12.804], [9.461, 0.794, 8.744], [3.743, 1.508, 8.869], [9.966, 0.881, 7.214], [5.404, 10.392, 10.476], [0.534, 10.145, 6.902], [2.902, 4.169, 6.045], [2.411, 9.718, 8.641], [4.857, 0.407, 13.033], [6.595, 4.036, 5.385], [3.475, 5.996, 11.357], [0.008, 2.388, 6.938], [1.596, 10.109, 15.711], [7.064, 4.09, 11.26], [2.999, 6.862, 13.637], [2.998, 0.165, 11.093], [0.559, 6.25, 8.752], [9.084, 4.483, 5.984], [4.402, 10.114, 11.67], [1.488, 8.949, 7.555], [4.042, 3.987, 9.799], [8.576, 0.774, 6.404], [6.12, 1.372, 5.722], [6.996, 5.216, 7.685], [7.029, 0.372, 6.658], [3.059, 7.398, 12.102], [2.605, 8.134, 6.669], [6.599, 0.377, 8.283], [6.583, 7.89, 6.212], [1.702, 1.942, 19.427], [2.886, 9.026, 21.107], [6.497, 5.567, 24.679], [1.578, 0.319, 22.873], [4.508, 3.806, 20.649], [2.689, 9.066, 23.155], [8.228, 2.099, 20.776], [9.355, 3.818, 22.675], [5.383, 1.898, 20.785], [1.803, 5.441, 19.22], [7.288, 9.18, 17.049], [9.587, 3.887, 20.601], [4.055, 2.069, 24.643], [4.694, 6.761, 16.852], [0.103, 0.316, 24.26], [4.108, 0.32, 22.679], [9.304, 2.069, 24.634], [2.692, 2.069, 23.164], [7.939, 5.566, 23.151], [9.302, 5.572, 24.63], [6.499, 9.062, 24.68], [0.51, 3.776, 19.051], [1.246, 2.067, 24.687], [5.354, 0.314, 24.264], [4.106, 3.816, 22.68], [0.284, 2.068, 20.95], [0.22, 5.809, 20.506], [6.824, 3.815, 22.872], [4.143, 7.387, 20.451], [5.352, 7.314, 24.258], [8.252, 5.538, 21.076], [5.353, 3.815, 24.265], [7.941, 2.066, 23.157], [8.028, 0.173, 18.874], [2.986, 5.565, 20.942], [1.575, 3.817, 22.874], [5.473, 5.822, 20.432], [8.19, 9.157, 20.963], [9.353, 7.316, 22.668], [6.825, 0.316, 22.87], [5.158, 7.777, 18.591], [7.725, 8.684, 13.664], [6.603, 1.912, 19.13], [0.1, 3.817, 24.263], [3.636, 3.499, 17.038], [2.689, 5.569, 23.157], [1.245, 5.57, 24.681], [9.357, 0.321, 22.672], [4.282, 9.956, 15.694], [4.103, 7.314, 22.673], [6.498, 2.063, 24.684], [4.182, 0.218, 20.561], [2.963, 1.989, 21.078], [6.383, 3.794, 19.82], [9.534, 0.451, 20.445], [8.161, 2.248, 17.513], [2.981, 7.942, 16.595], [5.424, 8.967, 20.826], [8.65, 4.347, 18.811], [0.1, 7.316, 24.255], [10.386, 1.172, 18.694], [1.572, 7.317, 22.863], [4.055, 9.065, 24.63], [7.939, 9.066, 23.149], [6.729, 9.015, 19.254], [10.345, 0.425, 13.81], [6.823, 7.316, 22.862], [1.247, 9.064, 24.68], [9.496, 7.441, 20.599], [9.304, 9.068, 24.625], [4.053, 5.57, 24.635], [4.292, 4.99, 15.591], [6.068, 6.174, 9.998], [0.22, 9.076, 20.217], [7.765, 8.071, 15.37], [10.158, 6.032, 16.569], [5.104, 0.808, 14.867], [5.152, 2.629, 17.882], [6.06, 7.31, 15.476], [10.11, 2.967, 17.407], [5.509, 0.166, 18.95], [5.66, 5.585, 12.729], [3.337, 5.508, 17.79], [1.725, 2.628, 17.253], [9.266, 6.467, 12.194], [2.346, 7.59, 19.186], [9.666, 8.033, 12.139], [0.745, 6.486, 17.598], [4.068, 5.221, 13.681], [0.434, 2.8, 12.837], [9.435, 9.628, 15.884], [9.994, 1.442, 16.084], [3.062, 3.603, 19.208], [10.111, 4.446, 16.412], [6.931, 0.838, 15.551], [8.253, 0.409, 16.834], [1.829, 9.104, 19.891], [2.872, 9.349, 15.991], [1.953, 7.455, 17.619], [7.107, 5.473, 19.195], [9.058, 6.828, 15.801], [2.5, 0.077, 19.289], [8.36, 2.237, 12.803], [8.026, 7.293, 19.161], [8.085, 8.503, 11.952]]}, "structure_after_r2SCAN": {"cell_angstrom": [10.5, 10.5, 30.0], "elements": "O O Si O O O O Si Si O O Si O O O Si O O Si Si Si O O Si O O O Si O O Si Si O O O O O Si Si O O O Si Si O O Si O O Si O O O O O O O O O Si O Si Si O O O O Si Si O O Si Hf O O O Hf Hf O O O Hf O Hf O Hf Hf O O Hf Hf O O O O Hf O O O O Hf Hf O Hf Hf O O O O O O O O O Hf Hf Hf Hf O O O O O Hf O O Hf O O O O Hf O O O Hf Hf O O O Hf O O O O O Nb Be Nb O O Nb O O O O Be O O O Nb O O O O O O Nb Be Be Be Nb O O O O Be", "tags": "100010111010110001101101111100110011101101010001000101011110010100001000112212121111212222222122211212122112112211121222122111111112122211221221111111111111111111111111111111111", "positions_angstrom": [[9.468, 3.48, 10.784], [0.514, 7.755, 8.111], [7.578, 5.099, 6.15], [5.448, 2.96, 7.504], [0.129, 9.369, 10.022], [6.96, 9.418, 5.932], [3.461, 3.773, 12.991], [8.022, 2.846, 11.265], [2.635, 0.555, 9.52], [1.35, 4.02, 5.565], [1.537, 4.203, 10.934], [0.034, 3.964, 6.55], [1.224, 1.315, 9.619], [3.316, 2.314, 15.275], [3.249, 5.728, 5.796], [6.077, 6.374, 8.403], [7.47, 6.648, 5.576], [1.653, 7.93, 11.471], [10.401, 0.456, 9.991], [3.808, 7.034, 6.56], [6.626, 5.636, 11.418], [10.227, 6.642, 10.104], [5.039, 7.69, 5.731], [-0.365, 0.126, 15.394], [4.168, 8.556, 11.985], [7.73, 9.468, 10.643], [7.395, 1.674, 10.368], [2.798, 4.972, 10.27], [6.71, 7.757, 7.836], [0.316, 5.029, 7.741], [6.906, 0.162, 9.927], [0.165, 4.051, 11.79], [4.504, 6.445, 7.934], [2.979, 3.756, 7.637], [7.806, 6.661, 11.78], [9.876, 0.819, 11.424], [10.18, 5.361, 12.558], [4.164, 3.02, 8.461], [0.154, 8.047, 10.91], [5.7, 5.68, 17.525], [4.05, 3.232, 5.313], [2.113, 5.975, 9.194], [5.555, 2.891, 5.898], [9.842, 1.616, 12.802], [9.461, 0.794, 8.744], [3.743, 1.508, 8.869], [9.966, 0.881, 7.214], [5.415, 10.474, 10.567], [0.534, 10.145, 6.902], [2.902, 4.169, 6.045], [2.411, 9.718, 8.641], [4.584, 0.476, 13.056], [6.595, 4.036, 5.385], [3.479, 6.013, 11.359], [0.008, 2.388, 6.938], [0.944, 10.088, 16.053], [6.995, 4.077, 11.276], [2.92, 6.862, 13.605], [2.936, 0.158, 11.056], [0.559, 6.25, 8.752], [9.084, 4.483, 5.984], [4.328, 10.142, 11.667], [1.488, 8.949, 7.555], [4.026, 3.981, 9.806], [8.576, 0.774, 6.404], [6.12, 1.372, 5.722], [6.996, 5.216, 7.685], [7.029, 0.372, 6.658], [3.019, 7.421, 12.084], [2.605, 8.134, 6.669], [6.599, 0.377, 8.283], [6.583, 7.89, 6.212], [1.066, 2.058, 19.367], [2.23, 9.141, 21.023], [5.832, 5.705, 24.599], [0.914, 0.457, 22.793], [3.837, 3.93, 20.574], [2.025, 9.204, 23.075], [7.571, 2.237, 20.678], [8.69, 3.955, 22.594], [4.723, 2.022, 20.671], [1.17, 5.533, 19.093], [6.699, 9.278, 16.938], [8.934, 4.013, 20.517], [3.39, 2.207, 24.563], [4.15, 6.828, 16.715], [-0.562, 0.453, 24.18], [3.444, 0.457, 22.599], [8.639, 2.206, 24.554], [2.027, 2.206, 23.084], [7.274, 5.704, 23.071], [8.637, 5.709, 24.55], [5.834, 9.2, 24.6], [-0.131, 3.89, 18.982], [0.581, 2.205, 24.607], [4.689, 0.451, 24.184], [3.441, 3.954, 22.6], [-0.366, 2.189, 20.882], [-0.423, 5.953, 20.374], [6.16, 3.952, 22.792], [3.498, 7.51, 20.352], [4.688, 7.452, 24.177], [7.606, 5.678, 21.01], [4.688, 3.953, 24.185], [7.276, 2.204, 23.077], [7.408, 0.275, 18.776], [2.328, 5.671, 20.836], [0.911, 3.955, 22.794], [4.824, 5.945, 20.404], [7.541, 9.292, 20.885], [8.688, 7.453, 22.588], [6.16, 0.453, 22.79], [4.563, 7.848, 18.506], [7.4, 8.659, 13.506], [5.972, 2.043, 19.013], [-0.564, 3.954, 24.183], [3.055, 3.592, 16.911], [2.024, 5.706, 23.077], [0.58, 5.707, 24.601], [8.692, 0.458, 22.592], [3.635, 10.046, 15.591], [3.438, 7.452, 22.593], [5.833, 2.201, 24.603], [3.558, 0.339, 20.478], [2.312, 2.148, 21.008], [5.662, 3.914, 19.682], [8.883, 0.575, 20.356], [7.588, 2.34, 17.449], [2.445, 7.979, 16.504], [4.772, 9.088, 20.728], [7.967, 4.473, 18.786], [-0.564, 7.454, 24.175], [9.772, 1.279, 18.626], [0.907, 7.455, 22.783], [3.391, 9.202, 24.55], [7.274, 9.203, 23.069], [6.099, 9.128, 19.156], [10.23, 0.461, 13.848], [6.158, 7.454, 22.782], [0.582, 9.201, 24.6], [8.864, 7.575, 20.521], [8.64, 9.205, 24.545], [3.389, 5.707, 24.555], [3.928, 5.002, 15.537], [6.047, 6.171, 9.997], [-0.415, 9.212, 20.131], [7.262, 8.143, 15.231], [9.586, 6.089, 16.464], [4.438, 0.959, 14.86], [4.584, 2.697, 17.668], [5.536, 7.402, 15.346], [9.551, 3.029, 17.295], [4.886, 0.287, 18.871], [5.691, 5.667, 12.758], [2.732, 5.601, 17.656], [1.057, 2.74, 17.157], [9.261, 6.497, 12.234], [1.724, 7.709, 19.08], [9.623, 8.072, 12.142], [0.174, 6.557, 17.466], [4.056, 5.253, 13.605], [0.404, 2.827, 12.868], [8.797, 9.707, 15.744], [9.378, 1.48, 16.011], [2.456, 3.681, 19.073], [9.47, 4.52, 16.322], [6.263, 1.002, 15.541], [7.617, 0.509, 16.736], [1.19, 9.222, 19.798], [2.29, 9.408, 16.024], [1.392, 7.522, 17.507], [6.447, 5.611, 19.16], [8.518, 6.902, 15.695], [1.88, 0.208, 19.221], [8.33, 2.256, 12.793], [7.414, 7.427, 19.086], [8.005, 8.486, 11.884]]}, "run_times": ["melt and quench of 2 cells with the learned potential PET-MAD, 64 runs (177 atoms): 2,100 to 5,420 s each on 4 vCPUs (AMD EPYC, Intel Xeon).", "r²SCAN relaxation, 127 runs (177 atoms): 115 to 738 s each on 16 vCPUs (AMD EPYC, Intel Xeon).", "HSE06 single point, 4 runs (177 atoms): 435 to 541 s each on 16 vCPUs (AMD EPYC)."]}